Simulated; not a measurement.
{"formula": "Ce2I3Cl3", "space_group": "P-6", "property": "band gap", "method": {"name": "HSE06, without phonons or spin–orbit coupling", "program": "dft", "known_error": "We have no test on such magnets, and in our tests on 44 magnetic insulators of 3d metals HSE06 missed the measured gap by 0.7 eV on average."}, "notes": ["Spin–orbit coupling, which is left out, may narrow this gap.", "In our tests on 207 iodides, it took 0.2 eV off the gap in the median, and up to 0.5.", "The remaining notes are on the crystal's structure and ground state.", "r²SCAN+U can choose the wrong magnetic order, or give one to a crystal that really has none."], "caution": "The crystal's structure or ground state is in some doubt; see the notes after the results.", "values": {"band_gap_eV": 3.67, "gap_type": "direct", "valence_top_at": "Γ", "conduction_bottom_at": "Γ", "least_direct_gap_eV": 3.67, "band_gap_with_spin_orbit_eV": null, "sizes_of_the_largest_moments_within_atomic_spheres_μB": {"Ce": 1}}, "structure": {"cell": {"a": 8.19, "c": 4.427}, "sites": [["Ce", "1a", 0, 0, 0], ["Ce", "1d", "1/3", "2/3", 0.5], ["I", "3j", 0.0093, 0.4191, 0], ["Cl", "3k", 0.0095, 0.7681, 0.5]], "relaxed_in": "r²SCAN+U (U = 1 eV on Ce)", "starting_structure": "a calculated one from the Open Quantum Materials Database"}, "ground_state": {"method": "r²SCAN+U", "program": "dft", "energy_above_hull_meV_per_atom": 29, "band_gap_eV": 1.84, "band_gap_with_spin_orbit_eV": 1.72, "magnetic_order": "ferromagnetic", "kind_of_order_is_decided_in_this_method": false}, "notes_on_the_results": {"notes": ["Both edges belong to the majority spin.", "HSE06 with spin–orbit coupling isn't set up here for magnets. The change that the coupling makes in r²SCAN+U would leave a gap of 3.55 eV, but what it does to this partly filled shell there needn't hold in HSE06.", "The remaining notes are on the crystal's structure and ground state.", "The magnetic order is undecided, since the lowest states are too close to rank with confidence.", "The gap depends on the order: in r²SCAN+U and on the same k-points, another state, with opposed spins and no net moment, has a gap that is 0.12 eV wider."]}, "run_times": {"this_property": ["HSE06 single point with band energies, with its SCF unconverged, 2 runs (8 atoms, 36 k-points, bands at 2 k-points, spin-polarised): 58 s to 1.8 min each on 16 vCPUs (Intel Xeon).", "PBEsol+U single point, 2 runs (8 atoms, 16 k-points, spin-polarised): 28 s to 3.1 min each on 4 vCPUs (Intel Xeon).", "PBEsol+U search for the lowest filling of the orbitals (8 atoms, 16 k-points, spin-polarised, light settings): 63 s on 4 vCPUs (Intel Xeon).", "HSE06 single point with band energies (8 atoms, 36 k-points, bands at 2 k-points, spin-polarised): 3.2 min on 16 vCPUs (Intel Xeon).", "Together these used 1.9 vCPU-hours."]}}